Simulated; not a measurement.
{"material": "Sn(100) on Ga₂O₃(0001) (corundum structure)", "family": "metal films on oxides and halides", "design": {"metal": "Sn(100)", "substrate": "alpha-Ga2O3(0001)"}, "interface": "Sn(100) on Ga₂O₃(0001) (corundum structure)", "metal_structure": "β-tin", "model": "A clean film on a clean face, at 0 K. It is strained to a common cell with at least six of its atoms to a layer, and never to a smaller one or a multiple of that, even where the two lattices match, so it usually meets the face at many different sites. The work of adhesion is the work to part them, or twice the metal's surface energy if that is less. The contact angle follows from it by the Young–Dupré equation.", "method": "r²SCAN+rVV10 with PAW at 450 eV, in the DFT code. The learned potential PET-MAD searched for the face's reconstruction and the film's placing, and DFT relaxed the lowest that it found, with the ceramic's lower half held and the film's outer layers rigid. There is no dipole correction. Each material's crystal and surface energy, and an insulator's band edges, were calculated once beforehand, and aren't among this design's timed runs.", "check_against_measurements": {"summary": "The work of adhesion was compared with published wetting, mostly read at second hand (Harding 1970, Ogino 1973, Li 1992, Gladkikh 2015, and others). Nearly all is of liquid drops, whose works were divided by 0.78, the median ratio of the liquids' measured tensions to the calculated surface energies. On 46 pairs, changes were 0.73 J/m² off, against 0.84 for predicting none, but changes of substrate alone were no better than predicting none, and Fe, Co and Ni on silica came out about 1 J/m² too low. So the least change is supported only for a change of metal. A single contact angle, fitted to all pairs, does better, at 0.60. Pairs that reacted in the laboratory were left out, though some are allowed here, such as Ti on MgO. The angle was not scored, and the height and the barrier are unchecked. Three pairs that were found later, on Y₂O₃ and BaTiO₃, were missed by 0.4 to 0.6 J/m², and leave those figures nearly as they are. Only 16 of the listed crystals were compared, so the rest are unchecked, as are films of Sb, Bi and compounds.", "properties": {"work of adhesion": {"bar": "missed, with an error in a change of 0.73 J/m² where at most 0.45 was allowed, and 73% of signs right where 80% were needed", "least_change_taken_as_resolved": "0.8 J/m²"}}, "failed": {"a work of adhesion's change between two substrates": "an error in a change of 0.68 J/m², against a bar of 0.45 and 0.60 for predicting no change"}}, "caution": "Some of these results are doubtful; see the notes after them.", "work_of_adhesion_J_per_m2": 0.95, "work_to_part_J_per_m2": 0.95, "work_to_part_before_sides_relax_J_per_m2": 2.84, "work_to_part_by_PET_MAD_J_per_m2": 0.75, "given_back_as_sides_relax_J_per_m2": {"film": 0.71, "ceramic": 1.17}, "contact_angle_degrees": 53, "metal_surface_energy_J_per_m2": 0.59, "ceramic_surface_energy_mean_of_both_faces_J_per_m2": 1.48, "first_layer_above_highest_ceramic_atom_angstrom": 2.45, "first_layer_to_nearest_ceramic_atom": {"Sn–Ga": {"least_angstrom": 2.65, "mean_angstrom": 3.35, "film_atoms": 12, "film_atoms_near_the_least": 5, "near_means_within_angstrom": 0.35}, "Sn–O": {"least_angstrom": 2.16, "mean_angstrom": 3.55, "film_atoms": 12, "film_atoms_near_the_least": 3, "near_means_within_angstrom": 0.35}}, "in_the_top_angstrom_of_a_cell_of_the_bare_face": "2 Ga and 3 O", "area_angstrom2": 107.2, "film_principal_strains": [0.0235, -0.0574], "angle_as_laid_between_film_shortest_in_plane_bond_and_face_shortest_repeat_degrees": 0.0, "k_mesh": [3, 2, 1], "electron_barrier_with_HSE06_edges_eV": 1.12, "ceramic_HSE06_gap_on_its_mesh_eV": 4.76, "barrier_range_over_the_middle_atoms_eV": 0.71, "barrier_definition": "The bulk's HSE06 conduction edge, lined up on the electrostatic potential at the slab's middle atoms, less the slab's r²SCAN+rVV10 Fermi level. The range is the span of those atoms' line-ups. That span is between single sites of a thin, relaxed slab, and isn't the mean's error. In 173 test designs the innermost atoms alone moved the mean by at most about 0.25 eV.", "bulk_HSE06_and_r2SCAN_edges_seconds_on_16_CPUs": 32, "structure_relaxed_by_PET_MAD": {"cell_angstrom": [[0.0, 8.616, 0.0], [-12.436, 4.308, 0.0], [0.0, 0.0, 30.759]], "elements": ["Ga", "Ga", "Ga", "Ga", "Ga", "O", "O", "O", "O", "O", "O", "O", "O", "O", "O", "O", "O", "O", "O", "O", "Ga", "Ga", "Ga", "Ga", "Ga", "Ga", "Ga", "Ga", "Ga", "Ga", "O", "O", "O", "O", "O", "O", "O", "O", "O", "O", "O", "O", "O", "O", "O", "Ga", "Ga", "Ga", "Ga", "Ga", "Ga", "Ga", "Ga", "Ga", "Ga", "O", "O", "O", "O", "O", "O", "O", "O", "O", "O", "O", "O", "O", "O", "O", "Ga", "Ga", "Ga", "Ga", "Ga", "Ga", "Ga", "Ga", "Ga", "Ga", "O", "O", "O", "O", "O", "O", "O", "O", "O", "O", "O", "O", "O", "O", "O", "Ga", "Ga", "Ga", "Ga", "Ga", "Sn", "Sn", "Sn", "Sn", "Sn", "Sn", "Sn", "Sn", "Sn", "Sn", "Sn", "Sn", "Sn", "Sn", "Sn", "Sn", "Sn", "Sn", "Sn", "Sn", "Sn", "Sn", "Sn", "Sn", "Sn", "Sn", "Sn", "Sn", "Sn", "Sn", "Sn", "Sn", "Sn", "Sn", "Sn", "Sn", "Sn", "Sn", "Sn", "Sn", "Sn", "Sn", "Sn", "Sn", "Sn", "Sn", "Sn", "Sn"], "positions_angstrom": [[-7.464, 7.177, 5.5], [-9.951, 11.486, 5.5], [-0.002, 2.869, 5.5], [-2.49, 7.177, 5.5], [-4.977, 2.869, 5.5], [-3.426, 5.679, 5.609], [-5.914, 9.987, 5.609], [-8.401, 5.679, 5.609], [-10.888, 9.987, 5.609], [-0.939, 1.371, 5.609], [-5.697, 7.116, 5.609], [-8.185, 11.424, 5.609], [-10.672, 7.116, 5.609], [-0.723, 7.116, 5.609], [-3.21, 2.808, 5.609], [-5.806, 4.431, 5.609], [-8.293, 8.739, 5.609], [-10.78, 4.431, 5.609], [-0.831, 4.431, 5.609], [-3.319, 8.739, 5.609], [-7.464, 4.306, 6.5], [-9.951, 8.614, 6.5], [-0.002, 8.614, 6.5], [-2.489, 4.306, 6.5], [-4.976, 8.614, 6.5], [-4.976, 5.742, 6.855], [-7.463, 10.05, 6.855], [-9.951, 5.742, 6.855], [-0.002, 5.742, 6.855], [-2.489, 1.434, 6.855], [-4.027, 4.309, 7.846], [-6.514, 8.617, 7.846], [-9.001, 4.309, 7.846], [-11.489, 8.617, 7.846], [-1.54, 8.617, 7.846], [-9.182, 7.281, 7.846], [-11.67, 11.589, 7.846], [-1.72, 2.973, 7.846], [-4.208, 7.281, 7.846], [-6.695, 2.973, 7.846], [-6.692, 5.638, 7.846], [-9.179, 9.946, 7.846], [-11.666, 5.638, 7.846], [-1.717, 5.638, 7.846], [-4.205, 9.946, 7.846], [-7.462, 7.18, 8.686], [-9.949, 11.488, 8.686], [0.0, 2.872, 8.686], [-2.487, 7.18, 8.686], [-4.974, 2.872, 8.686], [-7.492, 4.324, 9.245], [-9.955, 8.594, 9.242], [0.002, 0.028, 9.268], [-2.501, 4.275, 9.248], [-4.935, 8.628, 9.243], [-5.926, 7.208, 10.138], [-8.441, 11.478, 10.115], [-10.91, 7.202, 10.127], [-0.96, 7.17, 10.121], [-3.473, 2.877, 10.135], [-8.218, 8.513, 10.109], [-10.721, 4.174, 10.138], [-0.769, 4.203, 10.095], [-3.25, 8.482, 10.152], [-5.764, 4.185, 10.149], [-8.208, 5.867, 10.126], [-10.696, 10.161, 10.166], [-0.792, 1.56, 10.096], [-3.232, 5.846, 10.154], [-5.733, 10.174, 10.095], [-4.972, 5.748, 10.895], [-7.45, 10.063, 10.85], [-9.953, 5.737, 11.106], [-0.012, 5.735, 10.882], [-2.488, 1.425, 11.131], [-7.444, 7.202, 11.464], [-9.99, 11.476, 11.511], [-0.024, 2.879, 11.431], [-2.454, 7.182, 11.504], [-4.99, 2.867, 11.472], [-6.47, 5.785, 12.382], [-9.095, 10.008, 12.487], [-11.484, 5.876, 12.32], [-1.552, 5.731, 12.44], [-4.058, 1.523, 12.358], [-4.241, 4.395, 12.421], [-6.692, 8.746, 12.385], [-9.239, 4.344, 12.339], [-11.736, 8.774, 12.395], [-1.746, 8.666, 12.379], [-4.175, 7.056, 12.423], [-6.744, 2.739, 12.373], [-9.072, 7.035, 12.329], [-11.692, 11.454, 12.476], [-1.656, 2.744, 12.325], [-7.562, 4.375, 12.99], [-10.012, 8.403, 13.048], [-0.04, 8.838, 13.046], [-2.479, 4.15, 13.092], [-4.877, 8.692, 13.058], [-12.039, 13.813, 15.643], [-17.228, 15.723, 16.619], [-15.573, 11.084, 16.854], [-22.759, 20.518, 15.613], [-19.973, 14.343, 13.943], [-17.354, 18.654, 14.003], [-14.66, 17.058, 15.852], [-19.678, 17.16, 15.67], [-17.608, 12.908, 15.773], [-12.449, 18.754, 13.975], [-22.327, 16.448, 16.566], [-20.01, 19.933, 16.402], [-13.796, 17.311, 19.248], [-19.956, 19.415, 19.234], [-15.741, 15.075, 19.204], [-12.186, 11.169, 19.421], [-22.146, 17.453, 19.311], [-17.757, 12.964, 19.462], [-11.949, 15.024, 19.675], [-18.847, 16.404, 19.257], [-13.764, 13.144, 17.902], [-22.9, 22.488, 17.676], [-20.603, 13.906, 19.436], [-16.836, 18.735, 19.34], [-12.932, 13.865, 22.326], [-19.15, 16.019, 22.326], [-15.004, 11.711, 22.326], [-23.295, 20.327, 22.326], [-21.222, 13.865, 22.326], [-17.077, 18.173, 22.326], [-15.522, 15.48, 22.326], [-21.741, 17.634, 22.326], [-17.595, 13.326, 22.326], [-13.45, 17.634, 22.326], [-23.813, 15.48, 22.326], [-19.668, 19.788, 22.326], [-13.968, 17.096, 25.259], [-20.186, 19.25, 25.259], [-16.041, 14.942, 25.259], [-11.895, 10.634, 25.259], [-22.259, 17.096, 25.259], [-18.113, 12.788, 25.259], [-12.414, 14.404, 25.259], [-18.632, 16.558, 25.259], [-14.486, 12.25, 25.259], [-22.777, 20.866, 25.259], [-20.704, 14.404, 25.259], [-16.559, 18.712, 25.259]]}, "structure_relaxed_by_DFT": {"cell_angstrom": [[0.0, 8.616, 0.0], [-12.436, 4.308, 0.0], [0.0, 0.0, 30.759]], "elements": ["Ga", "Ga", "Ga", "Ga", "Ga", "O", "O", "O", "O", "O", "O", "O", "O", "O", "O", "O", "O", "O", "O", "O", "Ga", "Ga", "Ga", "Ga", "Ga", "Ga", "Ga", "Ga", "Ga", "Ga", "O", "O", "O", "O", "O", "O", "O", "O", "O", "O", "O", "O", "O", "O", "O", "Ga", "Ga", "Ga", "Ga", "Ga", "Ga", "Ga", "Ga", "Ga", "Ga", "O", "O", "O", "O", "O", "O", "O", "O", "O", "O", "O", "O", "O", "O", "O", "Ga", "Ga", "Ga", "Ga", "Ga", "Ga", "Ga", "Ga", "Ga", "Ga", "O", "O", "O", "O", "O", "O", "O", "O", "O", "O", "O", "O", "O", "O", "O", "Ga", "Ga", "Ga", "Ga", "Ga", "Sn", "Sn", "Sn", "Sn", "Sn", "Sn", "Sn", "Sn", "Sn", "Sn", "Sn", "Sn", "Sn", "Sn", "Sn", "Sn", "Sn", "Sn", "Sn", "Sn", "Sn", "Sn", "Sn", "Sn", "Sn", "Sn", "Sn", "Sn", "Sn", "Sn", "Sn", "Sn", "Sn", "Sn", "Sn", "Sn", "Sn", "Sn", "Sn", "Sn", "Sn", "Sn", "Sn", "Sn", "Sn", "Sn", "Sn", "Sn"], "positions_angstrom": [[-7.464, 7.177, 5.5], [-9.951, 11.486, 5.5], [-0.002, 2.869, 5.5], [-2.49, 7.177, 5.5], [-4.977, 2.869, 5.5], [-3.426, 5.679, 5.609], [-5.914, 9.987, 5.609], [-8.401, 5.679, 5.609], [-10.888, 9.987, 5.609], [-0.939, 1.371, 5.609], [-5.697, 7.116, 5.609], [-8.185, 11.424, 5.609], [-10.672, 7.116, 5.609], [-0.723, 7.116, 5.609], [-3.21, 2.808, 5.609], [-5.806, 4.431, 5.609], [-8.293, 8.739, 5.609], [-10.78, 4.431, 5.609], [-0.831, 4.431, 5.609], [-3.319, 8.739, 5.609], [-7.464, 4.306, 6.5], [-9.951, 8.614, 6.5], [-0.002, 8.614, 6.5], [-2.489, 4.306, 6.5], [-4.976, 8.614, 6.5], [-4.976, 5.742, 6.855], [-7.463, 10.05, 6.855], [-9.951, 5.742, 6.855], [-0.002, 5.742, 6.855], [-2.489, 1.434, 6.855], [-4.027, 4.309, 7.846], [-6.514, 8.617, 7.846], [-9.001, 4.309, 7.846], [-11.489, 8.617, 7.846], [-1.54, 8.617, 7.846], [-9.182, 7.281, 7.846], [-11.67, 11.589, 7.846], [-1.72, 2.973, 7.846], [-4.208, 7.281, 7.846], [-6.695, 2.973, 7.846], [-6.692, 5.638, 7.846], [-9.179, 9.946, 7.846], [-11.666, 5.638, 7.846], [-1.717, 5.638, 7.846], [-4.205, 9.946, 7.846], [-7.462, 7.18, 8.686], [-9.949, 11.488, 8.686], [0.0, 2.872, 8.686], [-2.487, 7.18, 8.686], [-4.974, 2.872, 8.686], [-7.49, 4.318, 9.268], [-9.953, 8.596, 9.264], [-0.002, 0.028, 9.288], [-2.501, 4.278, 9.272], [-4.942, 8.627, 9.266], [-5.931, 7.2, 10.107], [-8.439, 11.467, 10.089], [-10.92, 7.197, 10.097], [-0.966, 7.166, 10.088], [-3.478, 2.871, 10.104], [-8.214, 8.513, 10.077], [-10.718, 4.172, 10.105], [-0.763, 4.212, 10.073], [-3.246, 8.482, 10.12], [-5.76, 4.186, 10.118], [-8.217, 5.868, 10.094], [-10.701, 10.163, 10.128], [-0.8, 1.566, 10.068], [-3.24, 5.848, 10.125], [-5.745, 10.176, 10.068], [-4.976, 5.747, 10.916], [-7.455, 10.054, 10.876], [-9.959, 5.734, 11.094], [-0.008, 5.746, 10.894], [-2.493, 1.425, 11.124], [-7.448, 7.198, 11.452], [-9.985, 11.468, 11.492], [-0.03, 2.886, 11.424], [-2.461, 7.177, 11.489], [-5.0, 2.864, 11.461], [-6.482, 5.783, 12.338], [-9.092, 10.003, 12.432], [-11.504, 5.854, 12.269], [-1.554, 5.735, 12.407], [-4.067, 1.501, 12.309], [-4.25, 4.388, 12.373], [-6.704, 8.745, 12.345], [-9.236, 4.345, 12.294], [-11.737, 8.769, 12.364], [-1.737, 8.668, 12.331], [-4.179, 7.05, 12.376], [-6.747, 2.735, 12.344], [-9.095, 7.045, 12.274], [-11.702, 11.431, 12.4], [-1.675, 2.763, 12.285], [-7.566, 4.378, 12.993], [-10.015, 8.403, 13.055], [-0.04, 8.82, 13.046], [-2.491, 4.16, 13.096], [-4.889, 8.68, 13.052], [-11.979, 13.763, 15.593], [-17.306, 15.746, 16.59], [-15.509, 11.152, 16.77], [-22.694, 20.475, 15.573], [-19.994, 14.34, 13.953], [-17.341, 18.638, 14.025], [-14.73, 17.076, 15.842], [-19.714, 17.185, 15.624], [-17.58, 12.914, 15.728], [-12.457, 18.758, 13.964], [-22.3, 16.369, 16.542], [-19.965, 19.94, 16.374], [-13.851, 17.262, 19.234], [-19.988, 19.4, 19.214], [-15.746, 14.998, 19.181], [-12.266, 11.116, 19.397], [-22.118, 17.344, 19.288], [-17.823, 12.933, 19.44], [-11.874, 15.047, 19.659], [-18.74, 16.431, 19.276], [-13.703, 13.194, 17.863], [-22.943, 22.412, 17.663], [-20.618, 13.989, 19.385], [-16.763, 18.766, 19.26], [-12.903, 13.873, 22.302], [-19.121, 16.027, 22.302], [-14.975, 11.719, 22.302], [-23.266, 20.335, 22.302], [-21.193, 13.873, 22.302], [-17.048, 18.181, 22.302], [-15.494, 15.489, 22.302], [-21.712, 17.643, 22.302], [-17.566, 13.335, 22.302], [-13.421, 17.643, 22.302], [-23.784, 15.489, 22.302], [-19.639, 19.797, 22.302], [-13.939, 17.104, 25.236], [-20.157, 19.258, 25.236], [-16.012, 14.95, 25.236], [-11.866, 10.642, 25.236], [-22.23, 17.104, 25.236], [-18.084, 12.796, 25.236], [-12.384, 14.412, 25.236], [-18.603, 16.566, 25.236], [-14.457, 12.258, 25.236], [-22.748, 20.874, 25.236], [-20.675, 14.412, 25.236], [-16.53, 18.72, 25.236]]}, "notes_on_the_results": {"warnings": ["The first layer's atoms have moved sideways against one another by 1.0 Å in rms, so that layer has turned or rearranged under the rest of the film, and the results are for that structure. In PET-MAD this placing takes 0.75 J/m² to part, against a median of 0.54 for all 16.", "The first layer has been pulled out of shape. For 3 of its 12 Sn, the nearest atom of the film's other layers is 4.23 to 5.27 Å away, against 3.03 Å as it was laid. Parting the film just behind that layer wasn't calculated.", "The ceramic's top, from which the height is taken, is at its highest Ga, and 0.66 Å above the bare face's. Of the atoms in its outer 1 Å, 5 of 10 Ga have risen by 0.56 to 0.66 Å. The rest have kept their heights within 0.1 Å.", "Relaxed from where they part, the two sides would give 1.06 J/m². The work to part is less, since a side lies lower when it's relaxed as it was first made.", "In every placing that PET-MAD tried, some atom left its layer, so this interface is not abrupt."]}, "run_times": ["search of a film's placings with PET-MAD (148 atoms): 230 s on 16 vCPUs (AMD EPYC).", "r²SCAN+rVV10 relaxation of a slab, 6 runs (48 to 148 atoms): 53 to 2,112 s each on 16 vCPUs (AMD EPYC, Intel Xeon).", "r²SCAN+rVV10 levels of a slab (148 atoms): 86 s on 16 vCPUs (AMD EPYC)."]}